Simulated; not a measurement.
{"formula": "Al4SiO8", "space_group": "C2/m", "property": "infrared spectrum", "method": {"name": "r²SCAN, from the harmonic vibrations at Γ and the Born charges", "program": "dft", "known_error": "In our tests of r²SCAN on 200 measured infrared and Raman lines of 41 crystals, half of the frequencies were within 1.6% and nine in ten within 7%, soft ones worst, but no intensity was compared with a measurement."}, "notes": ["By symmetry, the optical modes are 12Ag + 6Bg, seen in Raman spectra alone; and 6Au + 12Bu, seen in infrared spectra alone.", "Only a few kinds of bond are examined in naming a mode's motion, so it may also stretch others.", "The lines are at their harmonic, transverse frequencies. Stability away from Γ wasn't calculated. Intensities are areas, averaged over directions and for a mole of the formula as it's written. A relative one has the largest as 100, and is null where symmetry forbids the line. Brackets give the direction of the field that is absorbed. Only the main shares of the kinetic energy are given.", "The remaining notes are on the crystal's structure and ground state.", "The gap in r²SCAN is typically 20 to 30% too narrow, by our tests."], "caution": "Some of these results are doubtful; see the notes after them.", "values": {"infrared_active_lines": 18, "strongest_line_cm-1": 682, "its_intensity_km_per_mol": 2135, "total_intensity_km_per_mol": 10509, "highest_polar_longitudinal_frequency_cm-1": 994, "lines": [{"frequency_cm-1": 183, "symmetry": "Bg", "relative_intensity": null, "raman_active": true, "kinetic_energy": "Al 62%, O 38%"}, {"frequency_cm-1": 209, "symmetry": "Ag", "relative_intensity": null, "raman_active": true, "kinetic_energy": "O 84%, Al 16%"}, {"frequency_cm-1": 226, "symmetry": "Au (∥ b)", "relative_intensity": 3, "raman_active": false, "kinetic_energy": "Si 45%, Al 28%, O 28%"}, {"frequency_cm-1": 252, "symmetry": "Bu (⊥ b)", "relative_intensity": 3, "raman_active": false, "kinetic_energy": "O 48%, Al 29%, Si 23%"}, {"frequency_cm-1": 262, "symmetry": "Ag", "relative_intensity": null, "raman_active": true, "kinetic_energy": "Al 72%, O 28%"}, {"frequency_cm-1": 282, "symmetry": "Au (∥ b)", "relative_intensity": 5, "raman_active": false, "kinetic_energy": "Al 51%, O 29%, Si 20%"}, {"frequency_cm-1": 296, "symmetry": "Bg", "relative_intensity": null, "raman_active": true, "kinetic_energy": "Al 76%, O 24%"}, {"frequency_cm-1": 300, "symmetry": "Bu (⊥ b)", "relative_intensity": 9, "raman_active": false, "kinetic_energy": "O 89%"}, {"frequency_cm-1": 318, "symmetry": "Ag", "relative_intensity": null, "raman_active": true, "kinetic_energy": "O 84%, Al 16%"}, {"frequency_cm-1": 354, "symmetry": "Bu (⊥ b)", "relative_intensity": 2, "raman_active": false, "kinetic_energy": "Al 53%, O 43%"}, {"frequency_cm-1": 355, "symmetry": "Ag", "relative_intensity": null, "raman_active": true, "kinetic_energy": "Al 61%, O 39%"}, {"frequency_cm-1": 378, "symmetry": "Au (∥ b)", "relative_intensity": 10, "raman_active": false, "kinetic_energy": "O 77%, Si 21%", "motion": "stretches Si–O"}, {"frequency_cm-1": 380, "symmetry": "Bg", "relative_intensity": null, "raman_active": true, "kinetic_energy": "O 96%", "motion": "stretches Si–O"}, {"frequency_cm-1": 428, "symmetry": "Bu (⊥ b)", "relative_intensity": 55, "raman_active": false, "kinetic_energy": "O 62%, Al 34%", "motion": "stretches Al–O"}, {"frequency_cm-1": 429, "symmetry": "Bg", "relative_intensity": null, "raman_active": true, "kinetic_energy": "O 99%", "motion": "stretches Al–O"}, {"frequency_cm-1": 432, "symmetry": "Ag", "relative_intensity": null, "raman_active": true, "kinetic_energy": "Al 52%, O 48%", "motion": "stretches Al–O"}, {"frequency_cm-1": 434, "symmetry": "Au (∥ b)", "relative_intensity": 90, "raman_active": false, "kinetic_energy": "O 69%, Al 28%", "motion": "stretches Al–O and Si–O"}, {"frequency_cm-1": 472, "symmetry": "Bu (⊥ b)", "relative_intensity": 36, "raman_active": false, "kinetic_energy": "O 72%, Al 27%", "motion": "stretches Al–O"}, {"frequency_cm-1": 486, "symmetry": "Ag", "relative_intensity": null, "raman_active": true, "kinetic_energy": "O 59%, Al 41%"}, {"frequency_cm-1": 504, "symmetry": "Bu (⊥ b)", "relative_intensity": 16, "raman_active": false, "kinetic_energy": "Al 53%, O 34%"}, {"frequency_cm-1": 552, "symmetry": "Ag", "relative_intensity": null, "raman_active": true, "kinetic_energy": "O 68%, Al 32%"}, {"frequency_cm-1": 605, "symmetry": "Ag", "relative_intensity": null, "raman_active": true, "kinetic_energy": "O 64%, Al 36%"}, {"frequency_cm-1": 605, "symmetry": "Bu (⊥ b)", "relative_intensity": 15, "raman_active": false, "kinetic_energy": "O 44%, Si 43%"}, {"frequency_cm-1": 630, "symmetry": "Bg", "relative_intensity": null, "raman_active": true, "kinetic_energy": "O 76%, Al 24%", "motion": "stretches Al–O"}, {"frequency_cm-1": 644, "symmetry": "Au (∥ b)", "relative_intensity": 28, "raman_active": false, "kinetic_energy": "O 82%, Al 18%", "motion": "stretches Al–O"}, {"frequency_cm-1": 674, "symmetry": "Bu (⊥ b)", "relative_intensity": 25, "raman_active": false, "kinetic_energy": "Si 41%, Al 30%, O 28%"}, {"frequency_cm-1": 682, "symmetry": "Bu (⊥ b)", "relative_intensity": 100, "raman_active": false, "kinetic_energy": "O 73%, Al 25%", "motion": "stretches Al–O"}, {"frequency_cm-1": 708, "symmetry": "Ag", "relative_intensity": null, "raman_active": true, "kinetic_energy": "O 82%, Al 18%", "motion": "stretches Al–O"}, {"frequency_cm-1": 764, "symmetry": "Ag", "relative_intensity": null, "raman_active": true, "kinetic_energy": "O 78%, Al 22%", "motion": "stretches Al–O"}, {"frequency_cm-1": 793, "symmetry": "Bu (⊥ b)", "relative_intensity": 34, "raman_active": false, "kinetic_energy": "O 66%, Al 32%", "motion": "stretches Al–O"}, {"frequency_cm-1": 819, "symmetry": "Bu (⊥ b)", "relative_intensity": 2, "raman_active": false, "kinetic_energy": "O 75%", "motion": "stretches Al–O"}, {"frequency_cm-1": 825, "symmetry": "Bg", "relative_intensity": null, "raman_active": true, "kinetic_energy": "O 66%, Al 34%", "motion": "stretches Al–O"}, {"frequency_cm-1": 826, "symmetry": "Au (∥ b)", "relative_intensity": 41, "raman_active": false, "kinetic_energy": "O 67%, Al 33%", "motion": "stretches Al–O"}, {"frequency_cm-1": 833, "symmetry": "Ag", "relative_intensity": null, "raman_active": true, "kinetic_energy": "O 86%", "motion": "stretches Al–O"}, {"frequency_cm-1": 894, "symmetry": "Bu (⊥ b)", "relative_intensity": 16, "raman_active": false, "kinetic_energy": "O 70%, Si 25%", "motion": "stretches Si–O and Al–O"}, {"frequency_cm-1": 951, "symmetry": "Ag", "relative_intensity": null, "raman_active": true, "kinetic_energy": "O 79%, Al 21%", "motion": "stretches Al–O"}]}, "structure": {"cell": {"a": 11.779, "b": 2.854, "c": 9.036, "beta": 125.56}, "sites": [["Al", "4i", 0.2415, 0, 0.6399], ["Al", "4i", 0.4611, 0, 0.2804], ["Si", "2a", 0, 0, 0], ["O", "4i", 0.1116, 0, 0.6974], ["O", "4i", 0.1577, 0, 0.2116], ["O", "4i", 0.3558, 0, 0.5391], ["O", "4i", 0.4427, 0, 0.0728]], "relaxed_in": "r²SCAN", "starting_structure": "a calculated one from the Open Quantum Materials Database"}, "ground_state": {"method": "r²SCAN", "program": "dft", "energy_above_hull_meV_per_atom": 61, "magnetic_order": "none"}, "notes_on_the_results": {"notes": ["The second strongest line, at 434 cm⁻¹, is 90% as strong as the strongest, so a small error could make them change places.", "The Born charges, as means over directions and each element's atoms, are 2.85 for Al, 3.74 for Si and −1.89 for O. A line's dipole needn't follow from the mean Born charges, since their principal values run from 2.85 to 4.35 for Si and from −2.44 to −1.26 for O."]}, "run_times": {"this_property": ["r²SCAN DFPT Γ-point phonons, permittivity and Born charges with their ground state (13 atoms, 80 k-points, further k-points of its own for the field's response): 16 s on 16 vCPUs (AMD EPYC)."]}}